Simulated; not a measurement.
{"material": "GaN with Sr on 25% of the cation sites and Zr on 25% of the cation sites, stress-free", "wanted": "its permittivity, stiffness and piezoelectric constants", "series": ["GaN with 12 X on cation sites and 12 Zr on cation sites, in a cell of 48 formula units, stress-free: the element X changes", "GaN with 12 Sr on cation sites and 12 X on cation sites, in a cell of 48 formula units, stress-free: the element X changes", "GaN with n Sr on cation sites and n Zr on cation sites, in a cell of 48 formula units, stress-free: the number n changes"], "method": "Plane-wave PAW DFT in our DFT code, at 0 K, in a neutral periodic cell of 48 formula units, Ga24Sr12Zr12N48, with a smooth cutoff centred at 570 eV (510 in HSE06). Structures were searched with the learned potential PET-MAD, and relaxed on the forces of r²SCAN+rVV10. The cations are in one fixed quasi-random arrangement. The cell's a and c are relaxed, and it keeps its hexagonal shape. Values in r²SCAN, PBEsol, LDA and HSE06 are each relaxed again in that functional, on its own lattice. Gaps are between the last filled and the first empty level on four k-points that include Γ, after a search for lower electronic states. Optical permittivities and Born charges are by perturbation theory, on k-points that our DFT code refines. The ions' harmonic response, the stiffness and the Berry phases are by finite differences on a shifted 2×2×2 k-mesh, and in HSE06 on those four points.", "definitions": "Permittivities are relative and at fixed strain, stiffnesses are at fixed field, and piezoelectric constants are the proper ones. All are those of one domain, with no part from moving walls, hopping defects or a change of phase. Axis 3 is c, from a cation to the anion that it bonds along c, and the tensors are averaged about it. d33f = e33/C33 and e31f = e31 − e33·C13/C33 are a clamped film's, kt² = e33²/(e33² + ε₀·ε33·C33), and the sound speed is the longitudinal one at open circuit. The effective polar frequency is that at which one vibration with all the Born charges' strength would give the ions' part of the permittivity. The shifts are means along axis 3, for a field or a strain along it, and linearity is tested only there. Coordinations are Hoppe's effective ones.", "known_errors": ["Mean errors of r²SCAN+rVV10 against measurements at room temperature, with marks that were set beforehand: undoped wurtzites' stiffness, 5% on 15 values (mark 10%); undoped wurtzites' piezoelectric constants, 17% on 6 values (mark 20%); undoped wurtzites' static permittivity, 8% on 5 values (mark 15%); d33 in wurtzite alloys other than AlScN, 57% on 4 values (mark 30%), which misses; their gain in d33, 37% on 6 changes with doping (mark 50%); wurtzites' optical permittivity, 12% on 11 values (mark 10%) and 37% on 5 changes with doping (mark 50%), which misses.", "For GaN alone, the sizes were off by these amounts: static permittivity +0 to +1% (2 values); stiffness −2 to +5% (5 values); optical permittivity +1% (1 value).", "Most alloys' measured values are films' or resonators', and laboratories differ by up to about half, so that error may not all be the method's. Strained films, GaN's piezoelectric constants and hosts other than AlN, GaN and ZnO weren't checked against measurements.", "Against denser k-meshes, in three alloys, the semilocal permittivities, stiffnesses and e33 moved by 0.2% at most, and the shears' e by under 2%.", "In 8 polar cells VASP, along our DFT code's patterns of shifts, differed on average by 12.6% in the ions' part of ε33, 1.2% in e33 and 0.3% in C33.", "In 12 nitride alloys, the standard deviation between two or three quasi-random arrangements was 0 to 8% in e33, 1 to 12% in d33f and 0 to 5% in ε33."], "phases": {"wurtzite": {"static_permittivity_33": {"r²SCAN+rVV10": 17.87, "r²SCAN": 17.97, "PBEsol": 19.41, "LDA": 18.68, "HSE06": 17.24}, "static_permittivity_11": {"r²SCAN+rVV10": 14.71, "r²SCAN": 14.6, "PBEsol": 15.41, "LDA": 15.43, "HSE06": 14.04}, "optical_permittivity_33": {"r²SCAN+rVV10": 6.27, "r²SCAN": 6.21, "PBEsol": 6.93, "LDA": 6.91, "HSE06": 5.74}, "optical_permittivity_11": {"r²SCAN+rVV10": 6.28, "r²SCAN": 6.21, "PBEsol": 6.94, "LDA": 6.92, "HSE06": 5.72}, "e33_C_per_m2": {"r²SCAN+rVV10": 1.61, "r²SCAN": 1.63, "PBEsol": 1.9, "LDA": 1.84, "HSE06": 1.77}, "e31_C_per_m2": {"r²SCAN+rVV10": -0.27, "r²SCAN": -0.26, "PBEsol": -0.32, "LDA": -0.36, "HSE06": -0.32}, "e15_C_per_m2": {"r²SCAN+rVV10": -0.35, "r²SCAN": -0.28, "PBEsol": -0.32, "LDA": -0.39, "HSE06": -0.24}, "d33_pm_per_V": {"r²SCAN+rVV10": 19.8, "r²SCAN": 20.4, "PBEsol": 23.2, "LDA": 20.8, "HSE06": 20.2}, "d31_pm_per_V": {"r²SCAN+rVV10": -7.3, "r²SCAN": -7.6, "PBEsol": -8.4, "LDA": -7.8, "HSE06": -7.3}, "d15_pm_per_V": {"r²SCAN+rVV10": -6.7, "r²SCAN": -5.4, "PBEsol": -6.6, "LDA": -7.6, "HSE06": -4.4}, "d33f_pm_per_V": {"r²SCAN+rVV10": 10.89, "r²SCAN": 11.06, "PBEsol": 13.15, "LDA": 11.87, "HSE06": 11.57}, "e31f_C_per_m2": {"r²SCAN+rVV10": -1.25, "r²SCAN": -1.27, "PBEsol": -1.46, "LDA": -1.43, "HSE06": -1.36}, "thickness_coupling_kt2_percent": {"r²SCAN+rVV10": 10.0, "r²SCAN": 10.2, "PBEsol": 12.7, "LDA": 11.7, "HSE06": 11.8}, "C33_GPa": {"r²SCAN+rVV10": 147, "r²SCAN": 147, "PBEsol": 144, "LDA": 155, "HSE06": 153}, "C11_GPa": {"r²SCAN+rVV10": 178, "r²SCAN": 178, "PBEsol": 174, "LDA": 180, "HSE06": 186}, "C12_GPa": {"r²SCAN+rVV10": 103, "r²SCAN": 101, "PBEsol": 101, "LDA": 107, "HSE06": 105}, "C13_GPa": {"r²SCAN+rVV10": 90, "r²SCAN": 91, "PBEsol": 86, "LDA": 90, "HSE06": 90}, "C44_GPa": {"r²SCAN+rVV10": 52, "r²SCAN": 52, "PBEsol": 49, "LDA": 51, "HSE06": 55}, "sound_speed_along_c_km_per_s": {"r²SCAN+rVV10": 5.48, "r²SCAN": 5.51, "PBEsol": 5.5, "LDA": 5.59, "HSE06": 5.67}, "gap_eV": {"r²SCAN+rVV10": 1.56, "r²SCAN": 1.57, "PBEsol": 1.18, "LDA": 1.28, "HSE06": 2.27}, "lattice_constants_A": {"r²SCAN+rVV10": [3.504, 5.367], "r²SCAN": [3.512, 5.397], "PBEsol": [3.497, 5.376], "LDA": [3.466, 5.316], "HSE06": [3.504, 5.404]}, "what_explains_them_in_r²SCAN+rVV10": {"c_over_a": 1.532, "mean_u": 0.3946, "least_and_most_buckling_of_a_column_A": [0.09, 0.87], "volume_per_cation_site_A3": 28.54, "density_g_per_cm3": 5.445, "by_element": {"Ga": {"coordination": 3.8, "bond_A": 1.968, "bader_charge_e": 1.6, "born_charge_11_33_e": [2.78, 2.86], "shift_against_N_pm_per_MV_per_cm": 0.47, "shift_against_N_pm_per_percent_of_strain": 0.85}, "Sr": {"coordination": 4.2, "bond_A": 2.501, "bader_charge_e": 1.45, "born_charge_11_33_e": [2.37, 2.41], "shift_against_N_pm_per_MV_per_cm": 0.9, "shift_against_N_pm_per_percent_of_strain": 2.47}, "Zr": {"coordination": 3.8, "bond_A": 2.08, "bader_charge_e": 2.24, "born_charge_11_33_e": [3.86, 3.96], "shift_against_N_pm_per_MV_per_cm": 0.62, "shift_against_N_pm_per_percent_of_strain": 1.2}, "N": {"coordination": 3.1, "bond_A": 2.011, "bader_charge_e": -1.72, "born_charge_11_33_e": [-2.95, -3.02]}}, "largest_shear_stress_that_the_held_shape_leaves_GPa": 2.1, "effective_polar_frequency_11_33_per_cm": [399, 347], "ions'_part_of_the_permittivity_33": {"linear": 11.6, "between fields of ±1 MV/cm": 11.63}, "with_the_ions_clamped": {"e33_C_per_m2": -0.72, "C33_GPa": 294}, "ions'_part_of_e33_C_per_m2": {"linear": 2.33, "between strains of ±0.5%": 2.33}}}}, "changes": {"from": "GaN, stress-free", "the wurtzite phase's static permittivity along c": {"r²SCAN+rVV10": 7.33, "r²SCAN": 7.34, "PBEsol": 8.22, "LDA": 7.98, "HSE06": 6.96, "methods_agree_on_the_sign": "yes"}, "the wurtzite phase's e33, in C/m²": {"r²SCAN+rVV10": 0.82, "r²SCAN": 0.9, "PBEsol": 1.15, "LDA": 1.03, "HSE06": 1.0, "methods_agree_on_the_sign": "yes"}, "the wurtzite phase's d33 with its plane clamped, in pm/V": {"r²SCAN+rVV10": 8.93, "r²SCAN": 9.24, "PBEsol": 11.19, "LDA": 9.89, "HSE06": 9.65, "methods_agree_on_the_sign": "yes"}, "the wurtzite phase's thickness coupling kt², in %": {"r²SCAN+rVV10": 8.4, "r²SCAN": 8.8, "PBEsol": 11.2, "LDA": 10.0, "HSE06": 10.2, "methods_agree_on_the_sign": "yes"}, "the wurtzite phase's C33, in GPa": {"r²SCAN+rVV10": -257, "r²SCAN": -252, "PBEsol": -238, "LDA": -254, "HSE06": -248, "methods_agree_on_the_sign": "yes"}}, "r²SCAN+rVV10_structure_of_the_wurtzite_phase": {"cell_A": [[10.513, 0.0, 0.0], [0.0, 12.139, 0.0], [0.0, 0.0, 10.735]], "fractional_positions": {"Ga": "0.0109 0.9961 0.9941; 0.1606 0.2346 0.9996; 0.0107 0.0235 0.4970; 0.1389 0.2655 0.5104; 0.9801 0.1802 0.7502; 0.1383 0.4104 0.7487; 0.9827 0.6492 0.2641; 0.9811 0.4955 0.5145; 0.9945 0.6547 0.7407; 0.3368 0.1857 0.2615; 0.4984 0.4243 0.2699; 0.4803 0.2720 0.4955; 0.5370 0.9181 0.2717; 0.5319 0.9088 0.7551; 0.8149 0.2545 0.9779; 0.6917 0.9970 0.5012; 0.8384 0.2452 0.5080; 0.6654 0.1673 0.7296; 0.8264 0.4134 0.7438; 0.6672 0.4935 0.9996; 0.8423 0.8988 0.2699; 0.6775 0.4930 0.5103; 0.8373 0.7362 0.5110; 0.6844 0.6546 0.7511", "Sr": "0.9589 0.1477 0.2212; 0.1557 0.3873 0.2459; 0.1859 0.9632 0.2362; 0.1485 0.9193 0.7503; 0.3760 0.0092 0.9850; 0.3704 0.0201 0.5045; 0.3185 0.1680 0.7353; 0.5101 0.4042 0.7445; 0.3155 0.4894 0.9913; 0.3196 0.6881 0.7583; 0.7262 0.0125 0.9940; 0.8429 0.7629 0.9862", "Zr": "0.9811 0.4951 0.9839; 0.1529 0.7561 0.0348; 0.1443 0.7567 0.4776; 0.5102 0.2630 0.0178; 0.5214 0.7443 0.0115; 0.3368 0.6678 0.2507; 0.3110 0.4960 0.5060; 0.5181 0.7463 0.5105; 0.6336 0.1449 0.2639; 0.8098 0.4047 0.2464; 0.6764 0.6609 0.2626; 0.8487 0.9202 0.7063", "N": "0.9656 0.9562 0.1608; 0.1787 0.1908 0.1731; 0.9963 0.1817 0.4424; 0.1372 0.4269 0.4656; 0.9823 0.0401 0.6680; 0.1207 0.2654 0.6890; 0.9872 0.1640 0.9436; 0.1195 0.3893 0.9469; 0.9593 0.5021 0.1802; 0.1489 0.7233 0.2323; 0.9766 0.6473 0.4450; 0.1520 0.9253 0.4629; 0.9835 0.4954 0.7019; 0.1227 0.7360 0.6590; 0.0353 0.6545 0.9243; 0.1716 0.9162 0.9886; 0.4319 0.0455 0.2393; 0.4889 0.2728 0.2215; 0.3113 0.2262 0.4403; 0.5100 0.4290 0.4581; 0.3684 0.9644 0.7329; 0.5177 0.2215 0.6511; 0.3394 0.2198 0.9499; 0.5191 0.4183 0.9699; 0.3469 0.5068 0.2379; 0.5173 0.7582 0.2153; 0.3335 0.6733 0.4585; 0.5526 0.9003 0.4513; 0.2959 0.4870 0.6951; 0.5423 0.7468 0.6954; 0.3317 0.6947 0.0155; 0.5601 0.8854 0.9352; 0.6938 0.9838 0.2239; 0.7676 0.2535 0.1607; 0.6987 0.1518 0.4394; 0.8272 0.4081 0.4439; 0.6763 0.0048 0.6882; 0.8226 0.2574 0.6899; 0.6592 0.1901 0.9104; 0.8154 0.4112 0.9321; 0.6553 0.4989 0.1972; 0.8364 0.7398 0.2210; 0.6797 0.6538 0.4538; 0.8490 0.9047 0.4620; 0.6950 0.5082 0.6839; 0.8380 0.7344 0.6958; 0.6611 0.6404 0.9373; 0.9001 0.9263 0.8802"}}, "run_times": ["one phase's search with PET-MAD, and its r²SCAN+rVV10 relaxations in our DFT code, 2 runs (96 atoms): 381 to 411 s each on 8 vCPUs (AMD EPYC, Intel Xeon).", "r²SCAN+rVV10 relaxations and responses to fields and strains, for 1 phase, in our DFT code (96 atoms): 4,701 s on 16 vCPUs (Intel Xeon).", "the phases relaxed again in r²SCAN, in our DFT code, with steps from PET-MAD (96 atoms): 83 s on 8 vCPUs (Intel Xeon).", "r²SCAN relaxations and responses to fields and strains, for 1 phase, in our DFT code (96 atoms): 2,945 s on 16 vCPUs (AMD EPYC).", "the phases relaxed again in PBEsol, in our DFT code, with steps from PET-MAD (96 atoms): 66 s on 8 vCPUs (Intel Xeon).", "PBEsol relaxations and responses to fields and strains, for 1 phase, in our DFT code (96 atoms): 3,723 s on 16 vCPUs (Intel Xeon).", "the phases relaxed again in LDA, in our DFT code, with steps from PET-MAD (96 atoms): 67 s on 8 vCPUs (AMD EPYC).", "LDA relaxations and responses to fields and strains, for 1 phase, in our DFT code (96 atoms): 3,049 s on 16 vCPUs (Intel Xeon).", "HSE06 relaxations and responses to fields and strains, for 1 phase, in our DFT code (96 atoms): 17,801 s on 16 vCPUs (Intel Xeon)."]}